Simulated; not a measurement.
{"formula": "AgCuCdSnSe4", "space_group": "I-4", "property": "point defect", "of": {"defect": "F on Se's site"}, "method": {"name": "HSE06 supercell at one k-point, with the atoms held where r²SCAN+rVV10 left them after a search in PBEsol, and corrected for its size", "program": "VASP 6.6.1, with our DFT code for the band gap and the permittivities, and pydefect 0.10.1 for the correction", "known_error": "Twenty donors' levels were 0.13 eV from measured ones on average, but the eight deeper than 0.1 eV were 0.3 off and the worst 1.2; those tests had no host whose gap r²SCAN closes."}, "notes": ["Charges from +1 to −1 were calculated, in a supercell of 48 atoms whose images lie 11.0 Å apart. There, at one mean-value k-point, away from Γ, VASP relaxed eleven defect structures with PBEsol, and then, with r²SCAN+rVV10, the best at each charge that the defect held. A relaxation stops, often at its first step in the second functional, once it is predicted to gain under 4 meV more in the first or 8 meV in the second, and that gain is counted. One that runs out of steps may have up to 50 meV left. The size correction (after Kumagai and Oba) uses a static permittivity of 12.7 to 14.7 by axis, from our DFT code's perturbation theory with r²SCAN. That functional gives this crystal next to no gap, so the permittivity is a rough one, from a coarse k-mesh that avoids the points of high symmetry.", "A shallow level's depth isn't the hybrid's own, since the model takes its mass and permittivity from the study in r²SCAN.", "The values leave out spin–orbit coupling.", "The remaining notes are on the crystal's structure and ground state.", "r²SCAN+rVV10 puts Cu's and Ag's filled d levels too high, so such a compound's gap is typically 0.6 to 1.1 eV too narrow, and can close."], "caution": "Some of these results are doubtful; see the notes after them.", "structure": {"cell": {"a": 5.824, "c": 12.162}, "sites": [["Ag", "2a", 0, 0, 0], ["Cu", "2c", 0, 0.5, 0.25], ["Cd", "2b", 0, 0, 0.5], ["Sn", "2d", 0, 0.5, 0.75], ["Se", "8g", 0.2362, 0.2599, 0.1341]], "relaxed_in": "r²SCAN+rVV10", "starting_structure": "a calculated one from the Open Quantum Materials Database"}, "values": {"host_band_gap_eV": 0.61, "stable_charges": [1, 0], "transition_levels": [{"charges": "+1/0", "above_valence_band_eV": 0.61, "below_conduction_band_eV": 0.0, "kind": "shallow donor"}]}, "ground_state": {"method": "r²SCAN+rVV10", "program": "our DFT code", "energy_above_hull_meV_per_atom": 24, "magnetic_order": "none"}, "notes_on_the_results": {"notes": ["VASP then ran HSE06 on three of the defect's structures and on the perfect cell, with the atoms held. Those are the states that were stable in r²SCAN or might become so, and the hybrid hasn't tested any other charge. The valence-band top is the perfect cell's highest level, moved by r²SCAN's step from its k-point to the true top, and the gap of 0.6 eV is HSE06's by our DFT code.", "As the Fermi level rises through the gap, the defect's charge goes from +1 to 0. (+1/0) is shallow: no deeper state of its electron was found, and a hydrogen-like model with a calculated band mass of 0.071 free-electron masses binds it by under 0.01 eV. No negative state was found to be stable in the gap (though the crossing (+1/−1) lies only 0.18 eV inside the conduction band).", "Counting from the valence-band top, the study from r²SCAN+rVV10's energies, in the same gap, has (+1/−1) at 0.55 eV.", "At a charge of +1, it has 1 Sn at 2.05 Å and 1 Cd at 2.37 Å, where Se had 1 Cu at 2.42 Å, 1 Sn at 2.58 Å, 1 Ag at 2.62 Å and 1 Cd at 2.64 Å (of which 1 Ag is now 3.26 Å away and 1 Cu is now 3.73 Å away), and lies 0.8 Å off the site.", "With so narrow a gap in r²SCAN the bands are far from parabolic, so the band mass is rough, and so is a shallow level's depth. Only the nearest neighbours are listed, so longer bonds may be left out.", "In r²SCAN+rVV10 the crystal's bands meet or nearly do, so its step to the valence-band top is rough."]}, "run_times": {"this_property": ["Our DFT code, r²SCAN single point, 2 runs (8 atoms): 13 s (4×4×4 k-mesh) and 39 s (432 k-points) on 4 vCPUs (AMD EPYC).", "Our DFT code, r²SCAN single point with band energies, 2 runs (8 atoms, 245 k-points): 19 s (bands at 150 k-points) and 34 s (bands at 542 k-points) on 16 vCPUs (AMD EPYC).", "Our DFT code, r²SCAN single point with band energies, 2 runs (8 atoms): 13 s (5×5×5 k-mesh, bands at 4 k-points) and 25 s (245 k-points, bands at 3 k-points) on 4 vCPUs (AMD EPYC).", "Our DFT code, HSE06 single point, 2 runs (8 atoms, 75 k-points): 51 to 62 s each on 16 vCPUs (AMD EPYC).", "Our DFT code, HSE06 single point with band energies (8 atoms, 75 k-points, bands at 3 k-points): 1.8 min on 16 vCPUs (AMD EPYC).", "Our DFT code, r²SCAN DFPT permittivity and Born charges with their ground state (8 atoms, 4×4×4 k-mesh): 3.4 min on 16 vCPUs (AMD EPYC).", "Our DFT code, r²SCAN DFPT Γ-point phonons with their ground state (8 atoms, 4×4×4 k-mesh): 12 min on 16 vCPUs (AMD EPYC).", "pydefect, finite-size charge corrections, 13 runs: 2 to 3 s each on 4 vCPUs (AMD EPYC), summing to 28 s.", "Its runs, timed or not, include those on the perfect crystal, and the semilocal search for the defect's structures."]}}